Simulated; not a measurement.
{"formula": "Cs2NaBiF6", "space_group": "Fm-3m", "property": "Seebeck coefficient against doping and temperature", "of": {"carriers": "holes"}, "method": {"name": "Boltzmann equation at a constant relaxation time, on HSE06's bands with spin–orbit coupling, as our own script fitted them to its levels and r²SCAN's", "program": "The DFT code and BoltzTraP2 26.3.1", "known_error": "In our only tests with gaps over 1 eV in r²SCAN, on three oxides and TiCoSb, whose gaps reach 2.2 eV, it fell short of all 14 measured coefficients, typically by a third."}, "notes": ["BoltzTraP2 interpolated the bands from 60 k-points that symmetry leaves distinct, and misses further points near the edges by about 1 meV.", "Each mass is that of one parabolic band with as many holes and the same conductivity or Seebeck coefficient.", "While one sign of carrier conducts, the coefficient depends on how the relaxation time changes with energy, and not on its length. The second set of values has scattering in proportion to the density of states, which in doped crystals missed measurements by more, nearly always falling short, and sometimes had the wrong sign.", "Doping only moves the Fermi level in the static crystal's bands, which is crude at 10²¹ per cm³. Phonon drag and polarons are left out, and whether the crystal can be so doped or so heated isn't calculated.", "The remaining notes are on the crystal's structure and ground state.", "Without spin–orbit coupling, the gap in r²SCAN of a compound of Pb, Bi or Po can be far wider than the real one, as it is in PbTe and Bi₂Te₃.", "With spin–orbit coupling a gap in r²SCAN is usually too narrow, so it needn't be nearer the real one than the gap without."], "caution": "Some of these results are doubtful; see the notes after them.", "values": {"net_doping_per_cm3": [1e+18, 1e+19, 1e+20, 1e+21], "seebeck_coefficient_microvolt_per_K": {"300 K": [802, 604, 405, 203], "600 K": [826, 628, 429, 226], "900 K": [832, 634, 435, 231]}, "seebeck_coefficient_with_scattering_by_density_of_states_microvolt_per_K": {"300 K": [842, 643, 445, 248], "600 K": [890, 692, 493, 292], "900 K": [898, 700, 501, 298]}, "conductivity_over_relaxation_time_1e18_per_ohm_m_s": {"300 K": [0.0044, 0.044, 0.44, 4.3], "600 K": [0.004, 0.04, 0.4, 3.9], "900 K": [0.0036, 0.036, 0.36, 3.6]}, "fermi_level_below_the_valence_band_top_eV": {"300 K": [-0.19, -0.13, -0.07, -0.01], "600 K": [-0.42, -0.3, -0.18, -0.05], "900 K": [-0.65, -0.47, -0.29, -0.1]}, "conductivity_mass_in_electron_masses": {"300 K": [6.4, 6.4, 6.4, 6.5], "600 K": [7.1, 7.1, 7.1, 7.2], "900 K": [7.7, 7.7, 7.8, 7.9]}, "seebeck_mass_in_electron_masses": {"300 K": [11, 11, 11, 9.9], "600 K": [6.6, 6.6, 6.5, 6.0], "900 K": [4.6, 4.6, 4.5, 4.2]}, "highest_power_factor_over_relaxation_time_1e10_W_per_m_K2_s": {"300 K": 18, "600 K": 20, "900 K": 19}, "doping_at_that_power_factor_per_cm3": {"300 K": 1e+21, "600 K": 1e+21, "900 K": 1e+21}, "seebeck_coefficient_at_that_power_factor_microvolt_per_K": {"300 K": 203, "600 K": 226, "900 K": 231}, "gap_of_these_bands_eV": 5.21}, "structure": {"cell": {"a": 9.154}, "sites": [["Cs", "8c", 0.25, 0.25, 0.25], ["Na", "4a", 0, 0, 0], ["Bi", "4b", 0.5, 0.5, 0.5], ["F", "24e", 0.2524, 0, 0]], "relaxed_in": "r²SCAN", "starting_structure": "a measured one from the Crystallography Open Database"}, "ground_state": {"method": "r²SCAN", "program": "dft", "energy_above_hull_meV_per_atom": 0, "magnetic_order": "none"}, "notes_on_the_results": {"notes": ["The holes are so heavy that they may hop rather than move in bands, which the calculation assumes.", "The bands are r²SCAN's, corrected by a fit to HSE06's own levels at 40 k-points. Near the edges the fit misses a point that is left out of it by about 1 meV, on average.", "The bands have a gap of 5.21 eV, against a gap of 4.33 eV in r²SCAN with spin–orbit coupling.", "Within 0.3 eV of their top, the valence bands have maxima at W (one valley). Valleys with a barrier of under 15 meV between them count as one.", "The highest power factor is sought among the dopings of 10¹⁷ to 10²¹ per cm³ that give the coefficient the carriers' own sign, and leave the Fermi level within 0.5 eV of the gap. At 300, 600 and 900 K it is still rising at one of those limits."]}, "run_times": {"this_property": ["r²SCAN+SOC single point with band energies, 2 runs (10 atoms, 4×4×4 k-mesh): 8 s (bands at 16 k-points) and 18 s (bands at 84 k-points) on 16 vCPUs (AMD EPYC).", "r²SCAN+SOC single point with band energies (10 atoms, 4×4×4 k-mesh, bands at 4 k-points): 16 s on 4 vCPUs (Intel Xeon).", "Gaussian-process model of a hybrid's correction to the bands, 3 runs: 1 s each on 4 vCPUs (Intel Xeon), summing to 3 s.", "HSE06+SOC single point with band energies, 2 runs (10 atoms, 3×3×3 k-mesh, light settings): 56 s (bands at 16 k-points) and 64 s (bands at 20 k-points) on 16 vCPUs (AMD EPYC).", "BoltzTraP2, band interpolation and Boltzmann transport (10 atoms, 2 bands, 60 irreducible k-points): 3 s on 4 vCPUs (Intel Xeon).", "BoltzTraP2, band interpolation and search for valleys (10 atoms, 2 bands, 60 irreducible k-points): 2 s on 4 vCPUs (Intel Xeon).", "Together these used 41 vCPU-minutes."]}}